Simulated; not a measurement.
{"material": "amorphous SiO₂/largely crystalline HfO₂ with an oxide layer of 50% La and 50% U", "family": "dipole layers between amorphous silica and largely crystalline hafnia", "design": {"dopant": "U", "codopant": "La", "share": 50}, "added_cations_1e14_per_cm2": {"La": 3.63, "U": 3.63}, "method": "Learned potentials made this structure. NEP89 quenched the two films, and PET-MAD relaxed them, and then, with every mass set to 25 u, melted the middle of the stack at 5000 K, held it at 3200 K for 4.5 ps, cooled it to 1400 K in 9 ps and then to 100 K, and relaxed it. r²SCAN at 500 eV (PAW, Γ point, dipole correction) then relaxed it for up to 12 steps, towards 0.12 eV/Å. Atoms tagged 0 stayed where the potentials put them, and those tagged 2 moved as one body. The undoped stacks' and crystalline oxides' values were calculated beforehand in the DFT code, with the same PAW files. A threshold shift is the vacuum step of a blank, which is the same stack with a layer of HfO₂, less this stack's.", "check_against_measurements": "This method missed its check: for six elements, differences between mean shifts were 0.32 V off, where 0.25 was allowed and predicting no change gives 0.44. That supports a large change's direction, and not its size. The other quantities are unchecked. No measured shift was compared for U.", "limits": "There is no silicon channel, gate metal or fixed charge, and the layer was put at the interface by hand. The potentials have no explicit long-range electrostatics. PET-MAD's energies favour large dipoles more than r²SCAN's do, so it probably exaggerates differences between layers. The slab's free faces can set its gap. The melt's height is fixed by an assumed volume for each oxide, which the added thickness mostly repeats.", "note": "This is one small glass. Its step scatters from glass to glass by 0.6 to 1.2 V, depending on the layer, so only the mean of many is a prediction. A state's shares are as the DFT code divides it among the atoms, and another division would give other shares.", "zero_of_the_shifts": "The blank only adds HfO₂ to HfO₂, which should shift nothing, yet its vacuum step lies 0.26 ± 0.05 V from that of the stack with no layer, for an unknown cause. So the zero of these shifts is unsure by about that much, and those from the blank were mostly more negative than the measured ones.", "threshold_shift_of_all_cells_V": {"mean": -0.339, "standard_error": 0.064, "cells": 125, "mean_from_the_stack_with_no_layer": -0.081}, "r2SCAN": {"vacuum_step_hafnia_less_silica_eV": -1.197, "slab_gap_eV": 1.459, "highest_filled_state_shares": {"O": 0.83, "Si": 0.0, "Hf": 0.03, "La": 0.01, "U": 0.13}, "lowest_empty_state_shares": {"O": 0.08, "Si": 0.0, "Hf": 0.0, "La": 0.0, "U": 0.92}, "threshold_shift_V": -0.033, "largest_force_left_eV_per_angstrom": 0.249, "dopants": {"La": {"effective_coordination_number": 5.59, "oxygen_bond_angstrom": 2.458, "share_of_its_oxygens_on_Si": 0.3, "share_of_its_oxygens_on_Hf": 0.45}, "U": {"effective_coordination_number": 4.75, "oxygen_bond_angstrom": 2.02, "share_of_its_oxygens_on_Si": 0.24, "share_of_its_oxygens_on_Hf": 0.43}}, "Si_O_Si_bridges": 43, "oxygens_on_one_Si": 10, "O_O_bonds": 0}, "structure_from_the_learned_potentials": {"cell_angstrom": [10.5, 10.5, 30.0], "elements": "O Si O O Si Si O O O O O Si O Si O Si O O Si O O O O Si Si O Si O Si O Si O O O Si Si O O Si O O O Si O Si O Si Si Si O O O Si Si O O O Si O O O O O O O Si O O O O O O O O O Hf Hf O O O O O O O O Hf O O O O O O O Hf O O O O O O Hf Hf O O O O Hf O Hf Hf O O O Hf Hf O O O O Hf O O O Hf O Hf O O O Hf Hf Hf O Hf O Hf O Hf Hf Hf Hf O O Hf O O O O La O La U O O O O O O La U O La U O O O U O O O", "tags": "10000011001001100010110110111100101010111001000100110000111000100000101021221112222212211222121221111221111112211112122111212222222222111122111111111111111111111111111111", "positions_angstrom": [[8.445, 9.6, 9.663], [5.124, 1.172, 6.227], [5.323, 3.706, 8.565], [8.865, 1.651, 5.93], [7.66, 2.62, 6.449], [10.136, 1.412, 6.9], [8.397, 0.239, 14.794], [6.618, 5.807, 14.35], [8.237, 4.099, 6.196], [4.528, 6.225, 8.571], [10.081, 9.312, 11.666], [8.641, 9.618, 8.057], [7.549, 8.554, 5.205], [2.646, 7.899, 15.77], [2.756, 3.455, 12.442], [0.167, 6.698, 8.591], [8.772, 8.165, 7.355], [3.753, 8.69, 9.032], [2.932, 10.03, 9.422], [9.89, 0.076, 7.778], [9.446, 3.823, 10.06], [3.744, 0.523, 10.411], [0.75, 8.021, 7.795], [0.744, 8.406, 10.952], [3.045, 7.448, 12.845], [2.434, 0.303, 8.091], [5.811, 8.385, 11.462], [4.322, 8.021, 12.028], [2.116, 3.887, 11.04], [3.296, 4.471, 10.03], [5.025, 7.752, 8.615], [9.002, 6.321, 5.386], [6.092, 1.792, 10.269], [10.246, 2.674, 7.928], [9.153, 10.429, 10.878], [6.013, 2.256, 8.762], [6.97, 7.811, 12.429], [3.163, 4.462, 7.167], [10.369, 2.585, 9.553], [0.814, 4.823, 11.579], [5.881, 9.985, 11.461], [3.552, 1.296, 5.846], [1.809, 5.321, 6.865], [2.592, 8.286, 14.184], [9.44, 5.14, 6.415], [1.423, 5.681, 8.418], [2.34, 0.419, 6.481], [9.706, 4.502, 11.508], [8.935, 7.883, 5.746], [7.305, 10.165, 7.332], [1.59, 9.496, 10.137], [8.289, 7.943, 15.226], [4.047, 4.688, 8.559], [1.264, 8.144, 6.246], [5.156, 1.198, 7.865], [0.493, 4.634, 6.145], [6.014, 7.863, 9.908], [5.116, 0.883, 11.255], [9.933, 1.175, 10.203], [9.471, 5.82, 7.892], [0.996, 1.225, 6.075], [10.416, 8.448, 5.342], [5.611, 10.482, 19.39], [2.024, 6.709, 5.999], [6.22, 2.295, 5.737], [6.49, 9.203, 6.284], [7.465, 2.416, 8.053], [5.609, 8.139, 7.139], [10.444, 7.272, 10.068], [2.268, 9.375, 5.958], [1.385, 2.79, 10.074], [5.518, 10.246, 5.549], [4.412, 4.955, 24.745], [8.227, 4.912, 20.93], [6.896, 10.204, 22.977], [8.371, 3.205, 24.364], [9.457, 6.612, 20.669], [3.552, 1.435, 20.882], [10.076, 5.994, 14.192], [1.646, 3.201, 22.978], [4.414, 8.453, 24.742], [6.893, 3.206, 22.982], [9.618, 3.213, 22.777], [4.414, 1.454, 24.742], [7.526, 1.699, 17.174], [5.781, 4.955, 23.272], [4.371, 10.206, 22.785], [3.205, 9.798, 18.71], [8.698, 5.692, 11.868], [1.646, 6.701, 22.981], [1.972, 1.449, 24.792], [9.666, 1.457, 24.73], [3.295, 3.559, 18.674], [0.532, 4.952, 23.264], [0.336, 3.511, 19.105], [7.226, 8.456, 24.793], [1.971, 4.949, 24.794], [0.193, 9.705, 18.887], [5.49, 8.463, 21.081], [8.243, 1.425, 20.841], [5.886, 2.85, 16.221], [0.536, 8.45, 23.261], [4.367, 6.707, 22.786], [7.997, 6.67, 19.116], [5.492, 6.688, 19.114], [3.355, 5.925, 13.226], [9.557, 10.194, 20.667], [9.297, 3.288, 12.549], [6.808, 4.917, 19.467], [0.536, 1.451, 23.261], [7.226, 1.454, 24.792], [8.305, 8.443, 20.937], [8.289, 3.299, 19.034], [4.814, 9.97, 17.451], [4.005, 3.331, 20.525], [1.972, 8.453, 24.792], [8.865, 4.636, 16.655], [6.895, 6.704, 22.982], [1.648, 10.202, 22.976], [4.089, 6.648, 20.631], [0.302, 8.429, 21.09], [2.9, 8.359, 20.803], [9.664, 4.957, 24.738], [9.607, 3.229, 20.698], [9.666, 8.453, 24.733], [8.372, 6.703, 24.365], [4.366, 3.21, 22.787], [9.619, 6.706, 22.776], [7.224, 4.954, 24.795], [3.117, 3.2, 24.371], [8.372, 10.203, 24.362], [5.783, 1.454, 23.27], [9.622, 10.205, 22.776], [3.118, 10.201, 24.368], [0.315, 6.615, 19.056], [7.153, 1.503, 19.187], [8.17, 10.102, 19.042], [6.882, 8.355, 19.509], [3.118, 6.7, 24.371], [5.784, 8.455, 23.27], [4.025, 10.063, 20.649], [0.201, 4.974, 21.218], [2.85, 6.789, 18.732], [1.79, 4.79, 18.644], [8.246, 0.596, 12.028], [4.077, 8.538, 16.267], [0.225, 1.408, 21.14], [5.448, 5.024, 21.08], [5.359, 6.262, 16.275], [4.99, 1.765, 12.558], [8.856, 9.764, 16.837], [9.668, 3.11, 17.135], [4.507, 3.979, 15.244], [6.514, 8.854, 17.464], [2.919, 6.304, 15.906], [1.141, 4.291, 16.79], [9.998, 2.577, 14.984], [6.924, 2.796, 14.504], [5.064, 3.992, 13.028], [8.656, 1.777, 13.719], [4.865, 1.217, 16.653], [1.74, 4.709, 14.54], [8.362, 6.783, 13.686], [6.181, 4.435, 17.475], [1.432, 8.408, 16.721], [5.828, 2.9, 19.773], [1.553, 8.297, 18.962], [10.22, 1.377, 17.421], [2.863, 5.065, 20.666], [1.7, 7.594, 11.935]]}, "structure_after_r2SCAN": {"cell_angstrom": [10.5, 10.5, 30.0], "elements": "O Si O O Si Si O O O O O Si O Si O Si O O Si O O O O Si Si O Si O Si O Si O O O Si Si O O Si O O O Si O Si O Si Si Si O O O Si Si O O O Si O O O O O O O Si O O O O O O O O O Hf Hf O O O O O O O O Hf O O O O O O O Hf O O O O O O Hf Hf O O O O Hf O Hf Hf O O O Hf Hf O O O O Hf O O O Hf O Hf O O O Hf Hf Hf O Hf O Hf O Hf Hf Hf Hf O O Hf O O O O La O La U O O O O O O La U O La U O O O U O O O", "tags": "10000011001001100010110110111100101010111001000100110000111000100000101021221112222212211222121221111221111112211112122111212222222222111122111111111111111111111111111111", "positions_angstrom": [[8.435, 9.585, 9.661], [5.124, 1.172, 6.227], [5.323, 3.706, 8.565], [8.865, 1.651, 5.93], [7.66, 2.62, 6.449], [10.136, 1.412, 6.9], [9.711, -0.024, 14.551], [6.862, 5.758, 14.357], [8.237, 4.099, 6.196], [4.528, 6.225, 8.571], [10.118, 9.292, 11.656], [8.641, 9.618, 8.057], [7.549, 8.554, 5.205], [2.92, 7.492, 15.672], [2.653, 3.346, 12.413], [0.167, 6.698, 8.591], [8.772, 8.165, 7.355], [3.753, 8.69, 9.032], [2.937, 10.03, 9.412], [9.89, 0.076, 7.778], [9.421, 3.773, 10.063], [3.75, 0.51, 10.406], [0.75, 8.021, 7.795], [0.781, 8.396, 10.924], [3.107, 7.293, 12.743], [2.434, 0.303, 8.091], [5.854, 8.365, 11.429], [4.387, 7.958, 12.009], [2.117, 3.876, 10.998], [3.326, 4.437, 10.03], [5.025, 7.752, 8.615], [9.002, 6.321, 5.386], [6.073, 1.808, 10.281], [10.246, 2.674, 7.928], [9.151, 10.382, 10.874], [6.013, 2.256, 8.762], [7.046, 7.813, 12.365], [3.163, 4.462, 7.167], [10.364, 2.556, 9.549], [0.876, 4.927, 11.391], [5.915, 9.965, 11.418], [3.552, 1.296, 5.846], [1.809, 5.321, 6.865], [2.657, 8.006, 14.153], [9.44, 5.14, 6.415], [1.423, 5.681, 8.418], [2.34, 0.419, 6.481], [9.797, 4.506, 11.455], [8.935, 7.883, 5.746], [7.305, 10.165, 7.332], [1.584, 9.514, 10.114], [8.573, 7.949, 15.11], [4.047, 4.688, 8.559], [1.264, 8.144, 6.246], [5.156, 1.198, 7.865], [0.493, 4.634, 6.145], [6.044, 7.851, 9.878], [5.123, 0.847, 11.245], [9.948, 1.149, 10.24], [9.471, 5.82, 7.892], [0.996, 1.225, 6.075], [10.416, 8.448, 5.342], [6.216, 9.821, 19.244], [2.024, 6.709, 5.999], [6.22, 2.295, 5.737], [6.49, 9.203, 6.284], [7.465, 2.416, 8.053], [5.609, 8.139, 7.139], [10.435, 7.285, 10.059], [2.268, 9.375, 5.958], [1.384, 2.77, 10.042], [5.518, 10.246, 5.549], [5.046, 4.26, 24.595], [8.84, 4.234, 20.827], [7.53, 9.509, 22.827], [9.005, 2.51, 24.214], [9.984, 5.943, 20.532], [4.202, 0.758, 20.783], [10.207, 5.986, 14.108], [2.28, 2.506, 22.828], [5.048, 7.758, 24.592], [7.527, 2.511, 22.832], [10.253, 2.518, 22.627], [5.048, 0.759, 24.592], [8.318, 1.173, 16.959], [6.415, 4.26, 23.122], [5.006, 9.512, 22.635], [3.733, 9.173, 18.657], [8.704, 5.614, 11.834], [2.28, 6.006, 22.831], [2.606, 0.754, 24.642], [10.3, 0.762, 24.58], [3.755, 2.969, 18.66], [1.167, 4.257, 23.114], [0.901, 2.623, 19.009], [7.86, 7.761, 24.643], [2.605, 4.254, 24.644], [0.852, 9.18, 18.863], [6.109, 7.761, 20.91], [8.794, 0.693, 20.586], [6.575, 2.344, 16.042], [1.17, 7.756, 23.111], [5.002, 6.012, 22.636], [8.559, 5.98, 18.991], [6.048, 5.934, 18.984], [3.389, 5.745, 13.004], [10.089, 9.537, 20.506], [9.71, 3.314, 12.578], [7.414, 4.203, 19.327], [1.17, 0.756, 23.11], [7.861, 0.759, 24.642], [8.901, 7.803, 20.746], [8.863, 2.636, 18.914], [5.295, 9.388, 17.33], [4.639, 2.647, 20.394], [2.606, 7.758, 24.642], [9.438, 4.064, 16.591], [7.529, 6.009, 22.832], [2.283, 9.507, 22.825], [4.708, 5.961, 20.527], [0.923, 7.74, 20.928], [3.51, 7.694, 20.724], [10.299, 4.262, 24.588], [10.145, 2.489, 20.559], [10.3, 7.758, 24.583], [9.006, 6.008, 24.215], [5.0, 2.515, 22.637], [10.253, 6.011, 22.626], [7.858, 4.259, 24.645], [3.751, 2.506, 24.221], [9.006, 9.508, 24.212], [6.418, 0.759, 23.12], [10.256, 9.51, 22.626], [3.753, 9.506, 24.218], [0.844, 6.027, 18.943], [7.74, 0.812, 18.881], [8.761, 9.38, 18.705], [7.439, 7.668, 19.291], [3.752, 6.006, 24.221], [6.418, 7.76, 23.12], [4.666, 9.4, 20.528], [0.874, 4.279, 20.928], [3.394, 6.12, 18.68], [2.191, 4.14, 18.917], [8.327, 0.552, 12.091], [4.336, 8.142, 16.119], [0.784, 0.711, 21.025], [6.074, 4.312, 20.948], [5.584, 5.721, 16.443], [4.945, 1.676, 12.578], [9.971, 9.244, 16.641], [10.324, 2.552, 17.021], [5.208, 3.521, 15.151], [6.703, 7.993, 17.376], [3.195, 5.9, 15.719], [1.576, 3.902, 16.917], [10.857, 2.427, 14.76], [7.794, 2.269, 14.44], [5.022, 3.877, 12.948], [9.502, 1.547, 13.55], [5.676, 0.667, 16.637], [1.614, 4.559, 14.495], [8.456, 6.77, 13.604], [6.78, 3.837, 17.348], [1.707, 7.928, 16.682], [6.412, 2.198, 19.552], [2.124, 7.668, 18.99], [11.056, 0.817, 17.057], [3.488, 4.4, 20.698], [1.768, 7.582, 11.863]]}, "run_times": ["melt and quench of 2 cells with the learned potential PET-MAD, 64 runs (170 atoms): 2,102 to 7,234 s each on 4 vCPUs (AMD EPYC, Intel Xeon).", "r²SCAN relaxation, 128 runs (170 atoms): 391 to 4,549 s each on 16 vCPUs (AMD EPYC, Intel Xeon).", "HSE06 single point, 4 runs (170 atoms): 601 to 2,364 s each on 16 vCPUs (AMD EPYC, Intel Xeon)."]}